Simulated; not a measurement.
{"formula": "Pd2Pt3Sb2", "space_group": "C2/m", "property": "relaxed structure and formation energy", "method": {"name": "r²SCAN", "program": "our DFT code", "known_error": "On compounds other than oxides and halides in our tests, it missed measured formation enthalpies by 0.06 eV per atom and volumes by 1.6% on average. Its competing phases and elements may have used any of our builds. Put on one zero, their energies agreed within 0.13 meV per atom in nine of ten, but about one magnetic run in fifty ended in another state."}, "notes": ["DFT took every step of the relaxation. No distortion of lower symmetry was looked for, except any that an order of spins or orbitals brings, so the crystal may be unstable against one.", "The values with spin–orbit coupling rest on a further run, with no atom moved. All the others leave it out. In our tests on six compounds, our DFT code and VASP differed by 0.01 eV per atom on average in the coupling's effect on the formation energy.", "The hull is built from a list of measured and predicted phases of these elements, in the same method. Most of those were relaxed by a learned potential and then loosely by DFT, which in a few left the potential's cell as it was.", "In our tests the cohesive energies of 22 transition metals missed by 0.4 eV per atom on average, and a compound carries its elements' errors in proportion.", "The states at the Fermi level are averaged over about 0.1 eV.", "A label such as Pt1 counts that element's sites, in the structure's order.", "The formation energy is relative to fcc Pd (ferromagnetic in r²SCAN, unlike the real metal; the moments lower that metal by about 10 meV per Pd atom), fcc Pt and rhombohedral Sb.", "Our list of phases has no other structure of this formula, so none was compared."], "caution": "Some of these results are doubtful; see the notes after them.", "structure": {"cell": {"a": 9.584, "b": 3.758, "c": 7.93, "beta": 118.59}, "sites": [["Pd", "4i", 0.3327, 0, 0.1431], ["Pt", "2a", 0, 0, 0], ["Pt", "4i", 0.0558, 0, 0.374], ["Sb", "4i", 0.2955, 0, 0.7317]], "relaxed_in": "r²SCAN", "before_relaxation": {"source": "a calculated one from the Alexandria database", "space_group": "C2/m", "cell": {"a": 9.626, "b": 3.797, "c": 7.987, "beta": 118.45}, "sites": [["Pd", "4i", 0.3352, 0, 0.1413], ["Pt", "2a", 0, 0, 0], ["Pt", "4i", 0.0564, 0, 0.3741], ["Sb", "4i", 0.2937, 0, 0.7326]]}}, "values": {"formation_energy_eV_per_atom": -0.259, "energy_above_hull_meV_per_atom": 105, "cohesive_energy_eV_per_atom": 4.59, "band_gap_eV": 0.0, "states_at_fermi_level_per_eV_per_atom": 0.4, "unenhanced_sommerfeld_coefficient_mJ_per_K2_per_mol_of_atoms": 0.95, "density_g_per_cm3": 13.79, "volume_Å3_per_atom": 17.91, "magnetic_order": "none", "formation_energy_with_spin_orbit_eV_per_atom": -0.224, "band_gap_with_spin_orbit_eV": 0.0, "states_at_fermi_level_with_spin_orbit_per_eV_per_atom": 0.42, "dimensions_of_bonding": 3, "is_polar": false, "nearest_neighbours_Å": {"Pt–Sb": 2.66, "Pd–Sb": 2.68, "Pt–Pt": 2.68}, "neighbours": {"Pd": "4 Sb (2 at 2.68, 1 at 3.11 and 1 at 3.21 Å), 5 Pt (2 at 2.78, 1 at 2.83 and 2 at 3.02 Å) and 2 Pd at 2.78 Å", "Pt1": "2 Pt at 2.75 Å, 4 Sb at 2.81 Å and 6 Pd (2 at 2.83 and 4 at 3.02 Å) [cuboctahedron]", "Pt2": "4 Sb (1 at 2.66, 2 at 2.72 and 1 at 3.06 Å), 2 Pt at 2.68 and 2.75 Å and 2 Pd at 2.78 Å", "Sb": "6 Pt at 2.66 to 3.06 Å and 4 Pd (2 at 2.68, 1 at 3.11 and 1 at 3.21 Å)"}, "shortest_distances_of_other_pairs_Å": {"Sb–Sb": 3.76}, "lowest_mixture_of_other_formulas": [{"formula": "Pt5Sb2", "space_group": "Cmcm", "share_of_atoms": 0.562, "formation_energy_eV_per_atom": -0.302, "structure_is_by_analogy": true}, {"formula": "Pd8Sb3", "space_group": "R-3c", "share_of_atoms": 0.393, "formation_energy_eV_per_atom": -0.45, "structure_is_from": "the Materials Project"}, {"formula": "Pt3Sb2", "space_group": "R32", "share_of_atoms": 0.045, "formation_energy_eV_per_atom": -0.387, "structure_is_from": "our own calculations"}], "energy_above_that_mixture_meV_per_atom": 105, "lower_form_from_a_second_start": {"space_group": "C2/m", "cell": {"a": 9.012, "b": 3.943, "c": 8.751, "beta": 126.92}, "sites": [["Pd", "4i", 0.3748, 0, 0.1425], ["Pt", "2a", 0, 0, 0], ["Pt", "4i", 0.1197, 0, 0.3847], ["Sb", "4i", 0.2476, 0, 0.7437]]}}, "notes_on_the_results": {"notes": ["Started from a learned potential's guess instead, DFT relaxes the crystal into another form, with space group C2/m and 17.76 Å³ per atom, which is 39 meV per atom lower, and which the energy above the hull doesn't count.", "Neighbours in that form: Pd has 4 Sb (2 at 2.72, 1 at 2.92 and 1 at 2.95 Å), 5 Pt (2 at 2.76, 1 at 2.81 and 2 at 2.90 Å) and 2 Pd at 2.90 Å. Pt1 has 6 Pd (2 at 2.81 and 4 at 2.90 Å), 4 Sb at 2.82 Å and 2 Pt at 2.85 Å [cuboctahedron]. Pt2 has 4 Sb (1 at 2.62, 1 at 2.78 and 2 at 2.86 Å), 2 Pd at 2.76 Å and 3 Pt (2 at 2.79 and 1 at 2.85 Å). Sb has 6 Pt at 2.62 to 2.86 Å and 4 Pd (2 at 2.72, 1 at 2.92 and 1 at 2.95 Å). The shortest Sb–Sb distance is 3.90 Å.", "The other values and the later notes are of the crystal, and not of that form.", "No lower state came from starting with parallel or opposed spins."]}, "run_times": {"relaxation_and_ground_state": ["The learned potential PET-MAD, first guess at the structure, which DFT may not use (7 atoms): 23 s on 4 vCPUs (Intel Xeon).", "Our DFT code, r²SCAN single point, 14 runs (7 atoms): from 18 s (240 k-points, light settings) to 56 s (288 k-points, spin-polarised, light settings) on 4 vCPUs (Intel Xeon), summing to 7.0 min.", "Our DFT code, r²SCAN single point, 10 runs: from 16 s (14 atoms, 120 k-points, spin-polarised, light settings) to 40 s (14 atoms, 144 k-points, spin-polarised, light settings) on 16 vCPUs (Intel Xeon), summing to 4.0 min.", "Our DFT code, r²SCAN relaxation, 4 runs (7 atoms): from 16 s (320 k-points, 7 steps) to 30 s (800 k-points, 6 steps) on 16 vCPUs (Intel Xeon), summing to 94 s.", "Our DFT code, r²SCAN relaxation (7 atoms, 120 k-points, 5 steps): 26 s on 4 vCPUs (Intel Xeon).", "Our DFT code, r²SCAN single point with band energies (7 atoms, 384 k-points, bands at 482 k-points): 24 s on 16 vCPUs (Intel Xeon).", "Our DFT code, r²SCAN single point with density of states (7 atoms, 192 k-points, 1,536-point k-mesh for the density of states): 12 s on 16 vCPUs (Intel Xeon).", "Our DFT code, r²SCAN+SOC single point with density of states (7 atoms, 192 k-points, 1,536-point k-mesh for the density of states): 48 s on 16 vCPUs (Intel Xeon).", "Together these used 2.4 vCPU-hours."]}}